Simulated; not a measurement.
{"material": "P6₃/mmc Ru(0001) on Pnma Fe₃C(010)", "family": "joints between two conductors", "design": {"substrate": "Fe3C", "film": "Ru", "fit": 1}, "method": "One abrupt interface between two stoichiometric slabs in vacuum, at 0 K, with the film strained to the substrate. Indices are on the axes of each space group's standard setting. Each crystal was relaxed beforehand in r²SCAN+rVV10 in VASP. The learned potential PET-MAD ranked its faces and endings, and with D3 chose the arrangement, and but for magnetic metals and some other magnets set the film's thinning and inner displacements and each slab's far face, which DFT holds as they are. r²SCAN+rVV10 in our DFT code (PAW, 480 eV, dipole correction) relaxed up to 6 Å on each side of the interface, and the same atoms of each slab alone, for up to three pairs of endings. The values are those of the pair with the highest work of separation less the cost of its two cuts, which is the potential's less what the bare slabs gain in DFT.", "check_against_measurements": {"summary": "The works were compared with published values for 30 pairs. The 6 pairs of solid elements, whose values rest on estimated surface energies, were 0.27 J/m² off (root mean square), but the 24 of a metal on a carbide, nitride or boride, mostly measured as liquid drops and then raised by 28% (the median by which the solid metals' calculated surface energies exceed their liquids' measured surface tensions), were 1.3 J/m² too high on average, and their differences hardly beat predicting none (1.15 against 1.26 J/m²). The work functions of 41 faces, nearly all of elements, were 0.31 eV off, and 0.11 eV too low on average. Works between other compounds, and the distance, are unchecked. About a fifth of the library was added after this comparison: most of its magnets, ordered alloys and semimetals, every crystal of over 24 atoms, and those with Pr, Nd or a noble gas.", "properties": {"work of separation": {"bar": "missed, with an error in a change of 1.18 J/m², against a bar of 0.45 and 1.44 for predicting no change", "least_change_taken_as_resolved": "1.45 J/m²"}, "contact potential": {"bar": "missed, with an error in a change of 0.41 eV, against a bar of 0.30 and 0.82 for predicting no change", "least_change_taken_as_resolved": "0.45 eV"}}}, "warnings": ["r²SCAN often makes a magnetic metal's moments too large, as it may Fe₃C's.", "Nothing tests how far the two crystals would react in time, or whether this interface could be grown. Other faces, endings or oxygen contents can give very different values."], "substrate": {"formula": "Fe3C", "space_group": "Pnma", "lattice_lengths_A": [5.168, 6.52, 4.538], "face": "(010)", "cells_in_the_ending": 1, "outer_planes_before_relaxing": "Fe₂, Fe₂ at 0.8 Å, Fe₂C₂ at 2.0 Å", "on_the_relaxed_bare_face": "each element's outermost atom lies at a depth of 0.0 Å for Fe and 2.1 Å for C", "bare_work_function_eV": 4.37}, "film": {"formula": "Ru", "space_group": "P6_3/mmc", "lattice_lengths_A": [2.699, 2.699, 4.267], "face": "(0001)", "cells_in_the_ending": 1, "outer_planes_before_relaxing": "Ru, Ru at 2.1 Å", "note": "The lattice lengths are the unstrained crystal's, and the bare levels the strained film's.", "bare_work_function_eV": 5.27}, "fit": "4 cells of Ru(0001) on 1 of Fe₃C(010), with [1-100] along [001], in 23.5 Å² and 56 atoms; the film is strained by −2.9% and −4.3% in the plane and +1.8% along its normal", "values": {"work_of_separation_J_per_m2": 4.88, "shortest_distance_across_A": 2.42, "contact_potential_eV": 0.89}, "standard_errors": {}, "definitions": {"work_of_separation_J_per_m2": "The energy to part the interface into two relaxed slabs, with the film still strained.", "shortest_distance_across_A": "The shortest distance between an atom of the substrate and one of the film.", "contact_potential_eV": "The film's work function less the substrate's, on the bare faces that join."}, "search": ["the learned potential PET-MAD, with D3's dispersion, relaxed 30 placings of 3 pairs of endings, and has a work of separation of 6.45 J/m² for this one", "Fe₃C ends, before relaxing and in one cell of its face, in Fe₂, Fe₂ at 0.8 Å, Fe₂C₂ at 2.0 Å", "Ru ends, before relaxing and in one cell of its face, in Ru, Ru at 2.1 Å", "the potential has no spin, and was given Cr in place of Fe", "in the search, magnetic Fe₃C kept its bulk's structure throughout"], "other_endings": ["in the same DFT with Fe₃C ending in Fe₂, Fe₂C₂ at 1.2 Å, Fe₂ at 2.5 Å, which ranks 0.56 J/m² behind: contact potential +1.04 eV and work of separation 4.40 J/m², with a bare work function of 4.22 eV for Fe₃C and Ru–Fe nearest across (its joined cell's furthest atom, of Fe, moved 0.39 Å)"], "bonding": "shortest distance across 2.42 Å (Ru–Fe, the film's atom first); contacts within 1.17 times their covalent radii and 0.7 Å of both atoms' shortest: Ru–Fe 46.9 per nm² at 2.42–2.95 Å", "magnetism": ["bulk Fe₃C is ferromagnetic, with 2.4 to 2.5 µB on Fe and 7.0 µB for each formula unit, which came lowest from 7 collinear starts in VASP's r²SCAN before it was relaxed, by 139 meV for each magnetic atom; longer and non-collinear orders weren't tried, and the real crystal's may differ", "in our DFT code's spheres, which differ from VASP's, its magnetic atoms nearest the interface have 2.6 to 2.7 µB on Fe, against 2.5 to 3.0 µB on Fe at the bare face; inside the slab they have 2.3 to 2.5 µB on Fe", "with spins started as in the bulk, the joined cell has 57.3 µB, and its parts 57.9"], "moments_of_the_structures_atoms_bohr_magnetons": [2.67, 2.67, -0.21, -0.21, 2.36, 2.36, 2.25, 2.25, 2.45, 2.45, -0.17, -0.17, 2.32, 2.32, 2.3, 2.31, 2.45, 2.46, -0.17, -0.17, 2.27, 2.28, 2.28, 2.34, 2.35, 2.35, -0.17, -0.17, 2.57, 2.61, 2.73, 2.71, -0.02, 0.0, -0.01, 0.07, -0.13, 0.13, -0.01, 0.02, -0.01, 0.06, -0.12, 0.04, 0.03, -0.04, 0.03, -0.02, -0.06, -0.02, 0.03, -0.03, 0.04, -0.01, -0.01, -0.03], "structure": {"cell_A": [[4.538, 0.0, 0.0], [0.0, 5.168, 0.0], [0.0, 0.0, 38.4]], "symbols": "Fe Fe C C Fe Fe Fe Fe Fe Fe C C Fe Fe Fe Fe Fe Fe C C Fe Fe Fe Fe Fe Fe C C Fe Fe Fe Fe Ru Ru Ru Ru Ru Ru Ru Ru Ru Ru Ru Ru Ru Ru Ru Ru Ru Ru Ru Ru Ru Ru Ru Ru", "substrate_atoms": 32, "positions_from_the_learned_potential_A": [[3.8, 4.97, 6.96], [3.01, 2.39, 6.96], [0.28, 3.23, 6.96], [1.99, 0.65, 6.96], [0.74, 1.68, 8.19], [1.53, 4.26, 8.19], [3.8, 3.49, 8.99], [3.01, 0.91, 8.99], [0.74, 0.2, 10.22], [1.53, 2.78, 10.22], [4.26, 1.94, 10.22], [2.55, 4.52, 10.22], [3.01, 0.91, 11.45], [3.8, 3.49, 11.45], [1.53, 4.26, 12.25], [0.74, 1.68, 12.25], [3.8, 4.97, 13.48], [3.01, 2.39, 13.48], [0.28, 3.23, 13.48], [1.99, 0.65, 13.48], [0.74, 1.68, 14.71], [1.53, 4.26, 14.71], [3.8, 3.49, 15.51], [3.01, 0.91, 15.51], [0.74, 0.2, 16.74], [1.53, 2.78, 16.74], [4.26, 1.94, 16.74], [2.55, 4.52, 16.74], [3.01, 0.91, 17.97], [3.8, 3.49, 17.97], [1.53, 4.26, 18.77], [0.74, 1.68, 18.77], [3.74, 0.68, 31.44], [2.97, 1.97, 29.34], [3.74, 0.68, 27.16], [2.97, 1.97, 25.01], [3.71, 0.71, 22.84], [2.96, 2.0, 20.18], [3.74, 3.26, 31.44], [2.97, 4.56, 29.34], [3.74, 3.26, 27.16], [2.98, 4.56, 25.0], [3.71, 3.27, 22.86], [3.0, 4.58, 20.62], [1.47, 1.97, 31.44], [0.7, 3.26, 29.34], [1.47, 1.97, 27.16], [0.7, 3.26, 25.0], [1.48, 1.96, 22.85], [0.64, 3.21, 20.74], [1.47, 4.56, 31.44], [0.7, 0.68, 29.34], [1.47, 4.55, 27.16], [0.7, 0.68, 24.99], [1.49, 4.53, 22.88], [0.69, 0.62, 20.78]], "relaxed_positions_A": [[3.8, 4.97, 6.96], [3.01, 2.39, 6.96], [0.28, 3.23, 6.96], [1.99, 0.65, 6.96], [0.74, 1.68, 8.19], [1.53, 4.26, 8.19], [3.8, 3.49, 8.99], [3.01, 0.91, 8.99], [0.74, 0.2, 10.22], [1.53, 2.78, 10.22], [4.26, 1.94, 10.22], [2.55, 4.52, 10.22], [3.01, 0.91, 11.45], [3.8, 3.49, 11.45], [1.53, 4.26, 12.25], [0.74, 1.68, 12.25], [3.8, 4.97, 13.48], [3.01, 2.39, 13.48], [0.28, 3.23, 13.48], [1.99, 0.65, 13.48], [0.74, 1.68, 14.68], [1.54, 4.27, 14.67], [3.8, 3.49, 15.58], [3.05, 0.91, 15.57], [0.79, 0.24, 16.66], [1.55, 2.83, 16.65], [4.31, 1.94, 16.77], [2.57, 4.53, 16.77], [3.2, 0.79, 18.11], [3.68, 3.36, 18.15], [1.35, 4.4, 18.66], [1.01, 1.81, 18.64], [3.69, 0.64, 31.41], [2.92, 1.93, 29.31], [3.69, 0.64, 27.13], [2.94, 1.93, 24.96], [3.67, 0.64, 22.76], [2.94, 1.93, 20.53], [3.69, 3.22, 31.41], [2.92, 4.51, 29.31], [3.69, 3.22, 27.13], [2.94, 4.51, 24.96], [3.67, 3.22, 22.79], [2.95, 4.51, 20.59], [1.42, 1.93, 31.41], [0.66, 3.22, 29.31], [1.42, 1.93, 27.13], [0.66, 3.22, 24.95], [1.43, 1.92, 22.78], [0.63, 3.2, 20.69], [1.42, 4.51, 31.41], [0.66, 0.64, 29.31], [1.42, 4.51, 27.13], [0.66, 0.63, 24.95], [1.43, 4.5, 22.79], [0.63, 0.6, 20.7]], "largest_force_eV_per_A": 0.048}, "run_times": ["structure search with the learned potential PET-MAD and D3 (56 atoms): 119 s on 16 vCPUs (AMD EPYC).", "r²SCAN+rVV10 relaxation of a slab in our DFT code, 5 runs (24 to 56 atoms): 73 to 1,878 s each on 16 vCPUs (AMD EPYC, Intel Xeon).", "r²SCAN+rVV10 single point of a slab in our DFT code, 5 runs (24 to 56 atoms): 32 to 355 s each on 16 vCPUs (AMD EPYC, Intel Xeon)."]}